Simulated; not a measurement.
{"material": "amorphous SiO₂/largely crystalline HfO₂ with an oxide layer of 50% Hg and 50% Lu", "family": "dipole layers between amorphous silica and largely crystalline hafnia", "design": {"dopant": "Lu", "codopant": "Hg", "share": 50}, "added_cations_1e14_per_cm2": {"Hg": 3.63, "Lu": 3.63}, "method": "Learned potentials made this structure. NEP89 quenched the two films, and PET-MAD relaxed them, and then, with every mass set to 25 u, melted the middle of the stack at 5000 K, held it at 3200 K for 4.5 ps, cooled it to 1400 K in 9 ps and then to 100 K, and relaxed it. r²SCAN at 500 eV (PAW, Γ point, dipole correction) then relaxed it for up to 12 steps, towards 0.12 eV/Å. Atoms tagged 0 stayed where the potentials put them, and those tagged 2 moved as one body. The undoped stacks' and crystalline oxides' values were calculated beforehand in the DFT code, with the same PAW files. A threshold shift is the vacuum step of a blank, which is the same stack with a layer of HfO₂, less this stack's.", "check_against_measurements": "This method missed its check: for six elements, differences between mean shifts were 0.32 V off, where 0.25 was allowed and predicting no change gives 0.44. That supports a large change's direction, and not its size. The other quantities are unchecked. No measured shift was compared for Hg. No measured shift was compared for Lu.", "limits": "There is no silicon channel, gate metal or fixed charge, and the layer was put at the interface by hand. The potentials have no explicit long-range electrostatics. PET-MAD's energies favour large dipoles more than r²SCAN's do, so it probably exaggerates differences between layers. The slab's free faces can set its gap. The melt's height is fixed by an assumed volume for each oxide, which the added thickness mostly repeats.", "note": "This is one small glass. Its step scatters from glass to glass by 0.6 to 1.2 V, depending on the layer, so only the mean of many is a prediction. A state's shares are as the DFT code divides it among the atoms, and another division would give other shares.", "zero_of_the_shifts": "The blank only adds HfO₂ to HfO₂, which should shift nothing, yet its vacuum step lies 0.26 ± 0.05 V from that of the stack with no layer, for an unknown cause. So the zero of these shifts is unsure by about that much, and those from the blank were mostly more negative than the measured ones.", "r2SCAN": {"vacuum_step_hafnia_less_silica_eV": -0.823, "slab_gap_eV": 2.154, "highest_filled_state_shares": {"O": 0.93, "Si": 0.01, "Hf": 0.02, "Hg": 0.01, "Lu": 0.04}, "lowest_empty_state_shares": {"O": 0.49, "Si": 0.01, "Hf": 0.04, "Hg": 0.44, "Lu": 0.02}, "threshold_shift_V": -0.854, "largest_force_left_eV_per_angstrom": 0.851, "dopants": {"Hg": {"effective_coordination_number": 2.7, "oxygen_bond_angstrom": 2.103, "share_of_its_oxygens_on_Si": 0.18, "share_of_its_oxygens_on_Hf": 0.73}, "Lu": {"effective_coordination_number": 4.51, "oxygen_bond_angstrom": 2.163, "share_of_its_oxygens_on_Si": 0.36, "share_of_its_oxygens_on_Hf": 0.57}}, "Si_O_Si_bridges": 44, "oxygens_on_one_Si": 8, "O_O_bonds": 0}, "structure_from_the_learned_potentials": {"cell_angstrom": [10.5, 10.5, 29.0], "elements": "O O O O Si O O Si Si Si O O Si O O O O Si Si O O O O O Si Si O Si O O O O O Si Si Si O Si Si Si Si O O O O O O Si O O O O O O O O O O Si Si Si O O Si O O Si O O O Si O O O Hf O O Hf O O O Hf O O Hf O Hf Hf O O O O Hf Hf Hf O O O Hf Hf O O O O O O O Hf Hf Hf Hf O O Hf Hf O O O O Hf O O Hf Hf O Hf O Hf O O O Hf O O O O O O Hf O O O O O O O Hg O O Lu O O O O Lu Lu O Hg O Hg Lu Hg", "tags": "010010111110011101101110100110101000000001110010011010100001000001101110212112121222212221121112211222222211111112221111121121121212121222221211111111111111111111", "positions_angstrom": [[6.782, 2.084, 7.52], [10.019, 8.68, 10.469], [2.41, 1.189, 8.318], [6.141, 0.869, 5.281], [1.089, 3.813, 12.258], [6.708, 7.78, 6.549], [5.729, 7.261, 12.199], [10.335, 10.168, 11.111], [9.933, 4.841, 9.79], [6.687, 8.518, 11.901], [2.681, 3.383, 12.213], [4.824, 8.987, 5.402], [7.979, 6.825, 6.967], [5.038, 2.069, 12.04], [4.586, 6.1, 10.067], [0.7, 4.407, 10.76], [10.348, 5.186, 8.203], [2.468, 0.259, 9.699], [8.844, 7.685, 9.888], [9.706, 1.882, 7.923], [1.272, 0.355, 10.788], [7.794, 8.612, 13.075], [9.328, 6.237, 10.397], [5.014, 4.557, 7.718], [5.247, 0.733, 11.125], [10.426, 5.354, 6.587], [1.465, 5.712, 6.135], [10.227, 8.428, 15.992], [2.33, 9.238, 9.19], [2.702, 5.34, 8.413], [8.777, 3.716, 10.034], [10.083, 3.88, 6.031], [0.215, 2.579, 12.827], [9.359, 0.531, 8.757], [7.016, 2.098, 5.908], [4.957, 0.007, 6.009], [5.346, 5.989, 5.459], [6.513, 0.741, 8.378], [1.21, 9.049, 8.041], [5.143, 7.518, 6.069], [9.977, 2.309, 6.377], [7.441, 8.224, 10.5], [7.88, 0.668, 13.635], [0.814, 4.901, 13.457], [9.336, 6.486, 6.092], [7.905, 10.429, 8.396], [3.8, 0.43, 10.522], [2.366, 6.455, 7.286], [0.948, 1.643, 6.042], [5.826, 9.909, 11.84], [6.184, 1.149, 9.886], [7.331, 5.355, 7.157], [10.076, 10.033, 12.667], [8.602, 1.874, 5.568], [4.08, 3.569, 9.987], [1.222, 7.476, 7.831], [6.362, 3.542, 5.508], [3.753, 7.246, 6.932], [2.174, 0.802, 6.722], [4.567, 6.225, 11.73], [5.979, 4.816, 6.437], [10.334, 9.829, 8.316], [5.356, 10.391, 7.607], [4.13, 4.898, 9.034], [1.809, 9.721, 6.694], [3.215, 6.616, 12.473], [4.181, 3.409, 11.623], [3.577, 0.885, 5.901], [9.346, 0.731, 10.356], [4.998, 4.691, 12.21], [8.758, 9.845, 13.611], [8.545, 7.534, 8.287], [7.663, 5.758, 21.893], [0.696, 1.671, 18.239], [2.411, 6.877, 22.189], [2.426, 7.272, 20.137], [1.054, 7.826, 15.266], [9.413, 1.625, 22.19], [7.594, 7.143, 18.294], [7.661, 8.284, 21.7], [9.564, 4.316, 19.261], [4.161, 4.293, 23.289], [4.153, 3.037, 21.706], [5.911, 8.25, 23.652], [2.411, 1.628, 22.19], [9.528, 4.647, 16.285], [5.913, 6.876, 22.184], [4.16, 9.542, 23.287], [2.414, 5.443, 23.719], [9.58, 9.671, 19.717], [0.609, 6.768, 18.157], [0.658, 8.283, 21.703], [7.79, 8.589, 19.646], [2.637, 0.872, 18.14], [4.191, 3.382, 19.617], [5.914, 5.442, 23.713], [0.659, 3.034, 21.708], [5.927, 9.607, 19.838], [5.979, 0.514, 18.378], [5.912, 1.626, 22.189], [9.412, 2.998, 23.661], [2.409, 8.25, 23.658], [5.911, 0.19, 23.716], [2.412, 0.192, 23.717], [4.161, 0.511, 21.897], [7.661, 3.034, 21.705], [5.937, 4.45, 19.843], [9.265, 5.943, 17.897], [7.65, 3.27, 19.46], [0.636, 3.117, 19.632], [4.041, 8.55, 19.553], [4.194, 10.054, 18.062], [9.289, 1.874, 19.999], [0.661, 9.539, 23.288], [7.662, 9.538, 23.286], [9.412, 0.188, 23.717], [4.286, 7.324, 18.016], [2.136, 9.661, 19.258], [5.788, 7.12, 20.111], [9.393, 0.612, 18.062], [9.391, 7.111, 20.062], [7.662, 0.509, 21.899], [3.994, 3.337, 16.266], [5.865, 6.025, 18.38], [9.411, 8.247, 23.655], [0.64, 8.318, 19.509], [2.281, 4.219, 19.371], [7.663, 4.292, 23.286], [5.954, 1.885, 20.052], [9.41, 5.441, 23.715], [4.396, 2.097, 18.051], [0.662, 4.29, 23.292], [2.602, 1.813, 20.018], [5.91, 3.001, 23.657], [6.065, 0.102, 16.219], [0.662, 0.507, 21.898], [0.664, 5.756, 21.899], [2.41, 3.001, 23.662], [9.413, 6.875, 22.186], [4.153, 8.286, 21.703], [7.405, 4.668, 17.791], [4.16, 5.76, 21.898], [5.852, 3.246, 15.543], [9.19, 7.229, 16.311], [9.38, 1.543, 16.151], [2.927, 4.874, 15.543], [2.473, 5.941, 17.658], [4.374, 4.59, 17.841], [9.349, 9.424, 15.033], [7.339, 1.59, 15.408], [2.635, 1.861, 16.286], [7.549, 1.93, 17.957], [8.263, 3.473, 14.132], [7.714, 9.914, 18.074], [7.385, 4.869, 15.608], [10.248, 3.128, 14.96], [6.111, 6.48, 16.124], [8.46, 3.362, 12.038], [0.035, 9.387, 17.328], [3.405, 9.478, 14.818], [2.109, 6.32, 14.232], [6.099, 8.529, 16.058]]}, "structure_after_r2SCAN": {"cell_angstrom": [10.5, 10.5, 29.0], "elements": "O O O O Si O O Si Si Si O O Si O O O O Si Si O O O O O Si Si O Si O O O O O Si Si Si O Si Si Si Si O O O O O O Si O O O O O O O O O O Si Si Si O O Si O O Si O O O Si O O O Hf O O Hf O O O Hf O O Hf O Hf Hf O O O O Hf Hf Hf O O O Hf Hf O O O O O O O Hf Hf Hf Hf O O Hf Hf O O O O Hf O O Hf Hf O Hf O Hf O O O Hf O O O O O O Hf O O O O O O O Hg O O Lu O O O O Lu Lu O Hg O Hg Lu Hg", "tags": "010010111110011101101110100110101000000001110010011010100001000001101110212112121222212221121112211222222211111112221111121121121212121222221211111111111111111111", "positions_angstrom": [[6.782, 2.084, 7.52], [10.028, 8.676, 10.478], [2.41, 1.189, 8.318], [6.141, 0.869, 5.281], [1.09, 3.874, 12.124], [6.708, 7.78, 6.549], [5.786, 7.254, 12.186], [10.339, 10.182, 11.062], [9.91, 4.84, 9.731], [6.653, 8.566, 11.842], [2.685, 3.457, 12.198], [4.824, 8.987, 5.402], [7.979, 6.825, 6.967], [5.029, 2.111, 12.046], [4.607, 6.116, 10.039], [0.708, 4.33, 10.608], [10.348, 5.186, 8.203], [2.47, 0.271, 9.686], [8.853, 7.679, 9.88], [9.706, 1.882, 7.923], [1.288, 0.35, 10.797], [7.726, 8.827, 13.026], [9.342, 6.234, 10.406], [5.014, 4.557, 7.718], [5.235, 0.783, 11.106], [10.426, 5.354, 6.587], [1.465, 5.712, 6.135], [10.241, 9.114, 15.65], [2.333, 9.246, 9.193], [2.702, 5.34, 8.413], [8.722, 3.744, 9.893], [10.083, 3.88, 6.031], [0.272, 2.687, 12.818], [9.359, 0.531, 8.757], [7.016, 2.098, 5.908], [4.957, 0.007, 6.009], [5.346, 5.989, 5.459], [6.513, 0.741, 8.378], [1.21, 9.049, 8.041], [5.143, 7.518, 6.069], [9.977, 2.309, 6.377], [7.455, 8.254, 10.482], [7.746, 0.979, 13.209], [0.744, 5.132, 13.133], [9.336, 6.486, 6.092], [7.905, 10.429, 8.396], [3.782, 0.526, 10.51], [2.366, 6.455, 7.286], [0.948, 1.643, 6.042], [5.704, 9.888, 11.776], [6.197, 1.17, 9.888], [7.331, 5.355, 7.157], [10.033, 10.133, 12.621], [8.602, 1.874, 5.568], [4.086, 3.576, 9.982], [1.222, 7.476, 7.831], [6.362, 3.542, 5.508], [3.753, 7.246, 6.932], [2.174, 0.802, 6.722], [4.592, 6.274, 11.68], [5.979, 4.816, 6.437], [10.334, 9.829, 8.316], [5.356, 10.391, 7.607], [4.13, 4.898, 9.034], [1.809, 9.721, 6.694], [3.233, 6.772, 12.362], [4.183, 3.451, 11.605], [3.577, 0.885, 5.901], [9.349, 0.747, 10.345], [4.965, 4.75, 12.205], [8.606, 10.163, 13.396], [8.545, 7.534, 8.287], [7.608, 6.345, 21.423], [0.66, 2.35, 17.718], [2.356, 7.464, 21.72], [2.407, 7.832, 19.656], [1.168, 8.904, 14.708], [9.358, 2.212, 21.721], [7.603, 7.748, 17.709], [7.606, 8.871, 21.231], [9.5, 4.911, 18.836], [4.106, 4.88, 22.82], [4.098, 3.624, 21.236], [5.857, 8.836, 23.182], [2.356, 2.215, 21.721], [9.458, 5.14, 15.91], [5.859, 7.462, 21.714], [4.106, 10.129, 22.817], [2.359, 6.03, 23.249], [9.525, 10.236, 19.248], [0.607, 7.286, 17.814], [0.604, 8.87, 21.233], [7.73, 9.14, 19.167], [2.472, 1.359, 17.871], [4.14, 3.962, 19.163], [5.86, 6.028, 23.243], [0.605, 3.621, 21.238], [5.874, 10.191, 19.369], [5.887, 1.06, 17.919], [5.858, 2.213, 21.719], [9.358, 3.585, 23.191], [2.354, 8.837, 23.189], [5.857, 0.777, 23.246], [2.358, 0.779, 23.247], [4.106, 1.098, 21.427], [7.606, 3.621, 21.235], [5.861, 5.053, 19.376], [9.254, 6.496, 17.48], [7.564, 3.854, 19.011], [0.606, 3.754, 19.188], [4.012, 9.089, 19.113], [4.078, 10.594, 17.65], [9.239, 2.458, 19.505], [0.607, 10.126, 22.818], [7.608, 10.125, 22.816], [9.358, 0.775, 23.248], [4.258, 7.874, 17.528], [2.087, 10.254, 18.995], [5.796, 7.716, 19.592], [9.298, 1.241, 17.755], [9.324, 7.69, 19.575], [7.608, 1.096, 21.429], [3.935, 3.747, 15.82], [5.846, 6.587, 17.888], [9.356, 8.834, 23.186], [0.598, 8.857, 19.125], [2.254, 4.818, 18.904], [7.609, 4.879, 22.816], [5.847, 2.482, 19.537], [9.356, 6.028, 23.245], [4.167, 2.627, 17.574], [0.608, 4.877, 22.822], [2.494, 2.406, 19.587], [5.856, 3.588, 23.187], [5.913, 0.57, 15.766], [0.608, 1.094, 21.428], [0.609, 6.343, 21.429], [2.356, 3.588, 23.193], [9.359, 7.462, 21.716], [4.098, 8.873, 21.233], [7.362, 5.22, 17.368], [4.106, 6.347, 21.428], [5.768, 3.683, 15.151], [9.59, 7.652, 15.766], [9.322, 1.973, 15.794], [2.693, 5.199, 15.166], [2.466, 6.495, 17.244], [4.392, 5.099, 17.295], [9.09, 9.99, 14.911], [7.304, 2.008, 15.0], [2.592, 2.051, 15.669], [7.452, 2.504, 17.495], [8.238, 3.789, 13.885], [7.655, 10.509, 17.628], [7.311, 5.275, 15.219], [10.262, 3.553, 14.761], [6.116, 6.994, 15.625], [8.352, 3.568, 11.862], [0.166, 10.007, 16.95], [2.056, 10.812, 14.818], [1.877, 6.666, 13.896], [5.97, 9.03, 15.607]]}, "run_times": ["melt and quench of 2 cells with the learned potential PET-MAD, 64 runs (162 atoms): 2,402 to 5,779 s each on 4 vCPUs (AMD EPYC, Intel Xeon).", "r²SCAN relaxation, 122 runs (162 atoms): 155 to 1,559 s each on 16 vCPUs (AMD EPYC, Intel Xeon).", "HSE06 single point, 3 runs (162 atoms): 502 to 911 s each on 16 vCPUs (AMD EPYC, Intel Xeon)."]}